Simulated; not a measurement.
{"subject": "Segregation of Al to the coincidence interface of Ir(111) with β-Si3N4(0001)", "series": ["Guests at the coincidence interface of Ir(111) with β-Si3N4(0001), in which the guest changes", "Al at the interfaces of Ir (fcc), in which the other material or the faces that meet changes"], "method": "Plane-wave PAW r²SCAN, at a cutoff of 570 eV, with no spin–orbit coupling, zero-point energy or entropy. The periodic cell has 293 sites and one guest for every 1.60 nm² of the interface, 13.6 Å from its images. Its size is fixed, and its second interface, whose atoms are held, is 10.9 Å away across the Ir. The learned potential PET-MAD proposed forms at the interface from 65 starts. r²SCAN relaxed 11 of those forms, mostly the likeliest to be lowest. The perfect crystal, in a cell of 108 sites, was searched likewise. The starts had the guest both on sites and in holes, and an atom that it replaces goes to the perfect crystal. One of the forms at the interface came instead from our search for this guest's hops. A guest beside a vacancy wasn't tried, and a large one may lie lower there. Nor was it tried on the sites of the Si3N4 or inside that, where it may lie lower. Relaxations ran to 0.015 eV/Å, looser than the program's default, on 2 k-points with a Gaussian smearing of 0.25 eV. Each energy is a single point on 16 k-points, at a smearing of 0.15 eV, with a search for lower electronic states, extrapolated to no smearing. In those the program solves a few k-points and interpolates to the rest, which isn't its default, and the search's trials take a coarser mesh. The other cells' meshes are about as dense. The other methods are such single points on r²SCAN's lowest structures, scaled to their own volume of Ir: PBEsol (480 eV, lengths × 0.9959) and RPBE (480 eV, lengths × 1.011). Neighbours are an element's atoms up to 1.25 times as far as its nearest. A segregation energy is a form's energy less that of the guest's lowest form in the perfect crystal, so a negative one means that the interface binds it. Whether the guest would dissolve or precipitate isn't tested.", "known_errors": "In our tests on 6 cases at interfaces, twice the area moved the lowest segregation energy by 0.04 eV on average (8% of the mean size, and at most 0.11 eV), and the change in the work of separation by 0.07 eV on average (8% of the mean size, and at most 0.18 eV). Harder searches on other potentials found a form over 0.05 eV lower, in the bulk or at the interface, in none of 20 random cases, and on the faces in 4 of 20. None of those tests had a compound wire or SiO2. ", "lab_check": "Too few measurements could be compared to pass or fail our segregation energies at interfaces. Against the only one, a loosely measured enthalpy at Al's interface with Al₂O₃, r²SCAN bound the guest too weakly, by 57% of the measured size.", "clean_interface": {"method": "r²SCAN", "surface_cells_of_wire_and_partner": [25, 3], "angle_between_their_shortest_lattice_vectors_deg": 30.0, "wire_strain_percent": 0, "partner_principal_strains_percent": [3.2, 3.2], "wire_thickness_A": 10.9, "partner_thickness_A": 12.0, "wire_atoms_in_a_full_layer": 25, "wire_atoms_added_at_the_interface": 0, "wires_outer_layers": [{"atoms": 25, "spacing_from_the_partners_first_layer_A": 2.03}], "pairs_across_the_interface": {"Ir-N": {"shortest_A": 2.04, "within_2.54_A": {"pairs_per_nm2": 9.4, "mean_A": 2.15}}, "Ir-Si": {"shortest_A": 2.26, "within_3.02_A": {"pairs_per_nm2": 13.7, "mean_A": 2.55}}}, "work_of_separation_J_m2": 2.36, "work_of_parting_one_layer_within_the_wire_J_m2": 4.24, "found_by": "learned potentials' searches over translations and the number of the wire's atoms, with the lowest forms relaxed in r²SCAN. The orientation and termination were chosen, and the interface was kept sharp."}, "in_the_perfect_crystal": [{"form": "in place of Ir", "r²SCAN": {"site_without_the_guest": {"neighbours": "12 Ir at a mean 2.72 Å", "Voronoi_volume_A3": 14.2}, "guest_to_neighbours_A": {"Ir": [2.71, 2.71, 2.71, 2.71, 2.71, 2.71, 2.71, 2.71, 2.71, 2.71, 2.71, 2.71]}, "guest_Voronoi_volume_A3": 14.1, "largest_move_of_the_host_A": 0.01, "guest_Bader_charge_e": 2.32}}], "at_the_interface": [{"form": "interstitial, 1.0 Å from the plane, towards the Si3N4", "such_places_per_nm2": 0.62, "r²SCAN": {"nearest_site_of_the_clean_cell_A": 2.12, "guest_to_neighbours_A": {"N": [1.88, 1.89, 1.9], "Ir": [2.53, 2.55, 2.7]}, "guest_Voronoi_volume_A3": 12.0, "largest_move_of_the_host_A": 1.16, "guest_Bader_charge_e": 2.47, "segregation_energy_eV": -0.76}}, {"form": "in place of Ir, 0.9 Å from the plane", "such_places_per_nm2": 0.62, "r²SCAN": {"site_without_the_guest": {"neighbours": "1 N at a mean 2.13 Å and 9 Ir at a mean 2.76 Å", "Voronoi_volume_A3": 15.1}, "guest_off_that_site_A": 0.33, "guest_to_neighbours_A": {"N": [1.9]}, "guest_Voronoi_volume_A3": 15.4, "largest_move_of_the_host_A": 0.16, "guest_Bader_charge_e": 2.26, "segregation_energy_eV": -0.68}}, {"form": "in place of Ir, 0.9 Å from the plane", "such_places_per_nm2": 0.62, "r²SCAN": {"site_without_the_guest": {"neighbours": "1 N at a mean 2.08 Å, 9 Ir at a mean 2.73 Å and 1 Si at a mean 2.73 Å", "Voronoi_volume_A3": 14.0}, "guest_to_neighbours_A": {"N": [1.89], "Ir": [2.54, 2.68, 2.69, 2.75, 2.81, 2.91, 2.94, 2.95, 3.02]}, "guest_Voronoi_volume_A3": 14.2, "largest_move_of_the_host_A": 0.07, "guest_Bader_charge_e": 2.32, "segregation_energy_eV": -0.66}}, {"form": "in place of Ir, 1.1 Å from the plane", "such_places_per_nm2": 0.62, "r²SCAN": {"site_without_the_guest": {"neighbours": "9 Ir at a mean 2.69 Å, 4 N at a mean 3.37 Å and 5 Si at a mean 3.89 Å", "Voronoi_volume_A3": 16.2}, "guest_to_neighbours_A": {"Ir": [2.53, 2.53, 2.62, 2.68, 2.68, 2.73, 2.76, 2.79, 2.82], "N": [3.16, 3.33, 3.5, 3.55]}, "guest_Voronoi_volume_A3": 16.0, "largest_move_of_the_host_A": 0.08, "guest_Bader_charge_e": 2.19, "segregation_energy_eV": -0.6}}, {"form": "in place of Ir, 0.9 Å from the plane", "such_places_per_nm2": 0.62, "r²SCAN": {"site_without_the_guest": {"neighbours": "1 N at a mean 2.37 Å and 9 Ir at a mean 2.74 Å", "Voronoi_volume_A3": 15.5}, "guest_off_that_site_A": 0.35, "guest_to_neighbours_A": {"N": [2.07], "Ir": [2.57, 2.66, 2.76, 2.81, 2.84, 2.84, 3.0, 3.06, 3.1]}, "guest_Voronoi_volume_A3": 15.7, "largest_move_of_the_host_A": 0.09, "guest_Bader_charge_e": 2.19, "segregation_energy_eV": -0.55}}, {"form": "in place of Ir, 1.1 Å from the plane", "such_places_per_nm2": 0.62, "r²SCAN": {"site_without_the_guest": {"neighbours": "9 Ir at a mean 2.69 Å and 4 N at a mean 3.49 Å", "Voronoi_volume_A3": 16.5}, "guest_to_neighbours_A": {"Ir": [2.55, 2.57, 2.66, 2.69, 2.69, 2.75, 2.75, 2.75, 2.86], "N": [3.09, 3.45, 3.55, 3.8]}, "guest_Voronoi_volume_A3": 16.5, "largest_move_of_the_host_A": 0.08, "guest_Bader_charge_e": 2.16, "segregation_energy_eV": -0.55}}, {"form": "in place of Ir, 1.1 Å from the plane (the roomiest site)", "such_places_per_nm2": 0.62, "r²SCAN": {"site_without_the_guest": {"neighbours": "9 Ir at a mean 2.67 Å, 3 N at a mean 3.32 Å and 2 Si at a mean 3.48 Å", "Voronoi_volume_A3": 16.7}, "guest_to_neighbours_A": {"Ir": [2.57, 2.6, 2.65, 2.66, 2.68, 2.69, 2.71, 2.76, 2.76], "N": [3.09, 3.38, 3.46], "Si": [3.37, 3.56]}, "guest_Voronoi_volume_A3": 16.7, "largest_move_of_the_host_A": 0.07, "guest_Bader_charge_e": 2.2, "segregation_energy_eV": -0.53}}, {"form": "in place of Ir, 1.3 Å from the plane (the tightest site)", "such_places_per_nm2": 0.62, "r²SCAN": {"site_without_the_guest": {"neighbours": "1 Si at a mean 2.26 Å, 9 Ir at a mean 2.67 Å and 2 N at a mean 2.92 Å", "Voronoi_volume_A3": 13.4}, "guest_to_neighbours_A": {"Ir": [2.47, 2.48, 2.49, 2.53, 2.55, 2.56, 2.73, 2.84, 2.94], "Si": [2.49], "N": [2.8, 2.83]}, "guest_Voronoi_volume_A3": 12.9, "largest_move_of_the_host_A": 0.52, "guest_Bader_charge_e": 2.28, "segregation_energy_eV": 0.4}}], "lowest_form": {"segregation_energy_eV": {"r²SCAN": -0.76, "PBEsol": -0.97}, "agreement": "The methods agree on the sign. In r²SCAN and PBEsol the interface binds the guest. They span 0.21 eV, or 22% of the largest."}, "cohesion": {"method": "The cell is parted between its two materials by 13 Å of vacuum, with a dipole correction, and relaxed. The change in the work of separation is the guest's energy on the faces less that in its lowest form at the interface (Rice and Wang's measure), so a positive one strengthens it and a negative one embrittles it. This is ideal brittle parting, with no plasticity, and it matters only as far as the guest gathers there. r²SCAN relaxed 8 of the potential's forms on the faces. The two materials stay joined at the cell's second interface.", "lab_check": "This sort missed its lab check, of the sign of a guest's effect on adhesion. With the guest in the lowest form that counted on either face, r²SCAN (in some cases r²SCAN+rVV10) had the right sign in 12 of 13 cases where it lowers a measured adhesion, and in 6 of 11 where it raises one (3 of 11 before we found values on oxides' faces unsound, and stopped counting them). With the guest kept on the wire's face those were 9 of 13 and 9 of 11. Most of the measurements are loose, and a bare face can be far more reactive than a real one.", "doubts": ["Some of these results are doubtful; see the notes after them."], "with_the_guest_on_the_face_of_the_wire": {"form": "in place of Ir, in the outermost plane of the face of Ir", "r²SCAN": {"site_without_the_guest": {"neighbours": "9 Ir at a mean 2.70 Å"}, "guest_to_neighbours_A": {"Ir": [2.73, 2.74, 2.74, 2.74, 2.74, 2.74, 2.74, 2.75, 2.75]}, "largest_move_of_the_host_A": 0.03, "guest_Bader_charge_e": 2.0, "change_in_work_function_eV": -0.04, "segregation_energy_eV": -0.42}}, "with_the_guest_on_the_face_of_the_other_material": {"form": "added, 0.2 Å beneath the outermost plane of the face of Si3N4", "r²SCAN": {"guest_to_neighbours_A": {"N": [1.89, 1.91, 2.13], "Si": [2.37, 2.51]}, "largest_move_of_the_host_A": 0.68, "guest_Bader_charge_e": 2.27, "change_in_work_function_eV": -0.26, "segregation_energy_eV": 0.41}, "change_in_work_of_separation_eV_per_guest": {"r²SCAN": 1.17, "PBEsol": 1.02}}, "notes_on_the_results": {"doubts": ["Relaxed again without the guest, the host of the form on the Si3N4 ends in another form, 0.77 eV below the clean parted cell in r²SCAN. The guest's energies there count from that host. If it takes that form only once the guest has gone, they're too high by as much.", "So its faces are metastable, and the value of a guest that disturbs them is unsure by up to about 0.8 eV.", "The bare Si3N4 is rough and soft. "]}}, "structure": {"about": "The lowest form at the interface, relaxed in r²SCAN, in Å, from the guest outwards. The interface is normal to z.", "cell": [[13.593, 0.0, 0.0], [-6.797, 11.772, 0.0], [-0.662, -0.207, 22.904]], "atoms": "Al 0.00 0.00 0.00; N 1.59 0.99 0.16; N -1.64 0.92 0.18; N 0.09 -1.89 0.20; Ir -0.13 -1.56 -1.99; Ir 1.24 0.94 -2.02; Ir -1.62 0.82 -2.00; Si -1.63 -2.27 0.06; Si -1.06 2.60 0.05; Si 2.81 -0.30 -0.02; N -2.14 -1.47 1.54; N -0.13 2.61 1.53; Si -2.67 0.18 1.42; Si 1.56 2.26 1.42; N 2.47 -1.16 1.47; Si 1.31 -2.46 1.38; Ir 2.54 -1.46 -2.05; N -2.18 1.03 2.87; Ir -2.95 -1.52 -1.76; Ir -0.16 3.15 -2.05; N 0.30 -2.49 2.83; N 2.11 1.40 2.84; Si -1.48 -2.34 2.89; Si -1.17 2.50 2.91; Si 2.90 -0.21 2.85; N 4.38 0.46 0.04; N -1.89 -3.99 0.06; N -2.35 3.76 0.08; Ir 1.16 -0.69 -4.23; Ir -1.58 -0.72 -4.15; Ir -0.20 1.64 -4.23; Ir 3.96 0.84 -2.09; Ir 1.19 -3.85 -2.15; N -4.42 0.04 1.22; Ir 2.53 3.23 -2.12; Ir -1.59 -3.86 -2.09; N 2.31 3.85 1.31; N 2.34 -3.88 1.22; Ir -2.84 3.26 -2.02; Ir -4.24 0.89 -2.13; N -1.95 -1.47 4.32; N -0.16 2.44 4.32; N 2.35 -1.08 4.27; N -4.53 -2.21 -0.44; Si -2.69 0.15 4.29; Si 1.62 2.27 4.28; Si 1.30 -2.52 4.27; Ir 2.56 1.66 -4.26; Ir -0.21 -3.06 -4.26; N -2.23 3.90 2.83; N -2.19 -3.96 2.82; N 0.24 5.34 0.08; N 4.66 0.01 2.75; Ir -2.89 1.68 -4.26; Si -5.09 -1.61 1.22; N -4.59 2.84 1.42; Si -0.89 -5.52 0.02; Si -4.20 3.70 -0.04; Si 1.25 5.29 1.41; Si -1.48 5.42 0.01; Si 5.25 2.06 -0.04; N -0.04 -5.45 1.50; Si 4.16 -3.77 1.19; Ir 3.84 -3.82 -2.03; N 4.89 2.72 1.50; N 4.83 -3.22 -0.41; Ir 5.29 -1.62 -1.84; Ir 3.91 -0.71 -4.28; Ir 2.52 -3.05 -4.29; Si -5.54 1.39 1.38; Ir 1.05 5.51 -1.88; Si 1.71 -5.53 1.38; Ir 1.17 4.04 -4.26; N -4.70 -2.52 2.71; Si 4.01 4.21 1.48; Ir -2.94 -3.05 -4.26; Si -3.45 -4.92 0.06; Si 6.00 -0.46 0.01; N 0.28 5.35 2.86; Ir -4.28 -0.69 -4.28; Ir -1.54 4.02 -4.32; Ir -5.58 -1.50 -2.05; N 4.67 -2.92 2.70; Ir -4.41 -3.88 -1.77; N -4.45 -0.04 4.22; Si -3.99 3.72 2.84; N -2.19 1.00 5.72; Si -1.12 -5.38 2.89; N 2.35 -3.94 4.22; N 2.10 1.39 5.70; N 2.33 3.90 4.27; N 0.30 -2.51 5.71; Ir -1.60 5.63 -2.24; Si 5.35 1.66 2.84; Si -1.15 2.44 5.76; Si 2.85 -0.23 5.71; Si -1.47 -2.35 5.75; Si -1.49 5.53 2.84; Si -3.97 -4.14 2.83; Ir -0.20 0.09 -6.45; Si 5.69 -1.47 2.74; Ir -5.59 3.23 -2.03; N -4.47 2.85 4.28; Si -5.18 -1.67 4.20; N -6.81 1.15 0.17; N -0.14 -5.40 4.32; Ir 2.53 0.10 -6.44; N 4.85 2.48 4.29; Si 1.29 5.34 4.28; Ir 1.18 -2.24 -6.49; Si 4.12 -3.76 4.18; Ir -1.55 -2.24 -6.43; Ir 5.27 1.67 -4.28; N 6.73 -1.37 1.32; Ir 1.17 -5.40 -4.29; Ir 1.15 2.46 -6.45; N -4.51 5.36 0.06; Ir 3.88 4.03 -4.27; Ir -1.57 -5.41 -4.26; Ir -2.90 0.09 -6.45; Si -5.49 1.40 4.27; Ir -1.55 2.43 -6.49; Ir -6.85 0.89 -2.03; Si 1.63 -5.57 4.28; Si 4.10 4.10 4.32; N -6.49 1.42 2.85; Ir -4.27 4.02 -4.25; Ir -5.62 1.67 -4.28; N -2.19 3.88 5.75; N 4.61 -0.04 5.66; N -2.19 -3.97 5.75; N 4.80 -5.40 1.39; Ir -4.32 5.65 -2.00; Ir 5.23 -3.06 -4.31; N 2.33 -1.10 7.12; N -0.16 2.42 7.19; N -1.98 -1.49 7.17; Si -2.69 0.12 7.14; N -4.65 5.36 2.85; Si 1.61 2.25 7.14; Si 1.28 -2.53 7.16; N -4.70 -2.54 5.66; N 0.29 5.34 5.71; Ir 6.59 -0.71 -4.18; Ir 6.53 -3.87 -2.06; N 4.62 -2.94 5.65; Ir 3.83 -5.39 -4.29; Ir 3.88 -2.25 -6.49; Si -3.96 3.70 5.74; Ir -0.20 -4.61 -6.47; Ir 3.89 2.46 -6.48; Si 5.33 1.58 5.70; Si -1.14 -5.40 5.76; N 6.65 -1.51 4.21; Ir -0.16 4.81 -6.48; Ir -4.27 -2.24 -6.47; Si -1.47 5.51 5.73; Si -3.96 -4.16 5.73; Ir -4.26 2.48 -6.46; Si 5.65 -1.49 5.66; Ir 5.25 0.11 -6.44; Ir 2.52 -4.61 -6.53; N 4.84 -5.38 4.28; N -4.46 -0.07 7.16; Ir -2.93 -4.59 -6.45; Ir 2.52 4.83 -6.49; N 2.34 3.88 7.19; N 2.33 -3.98 7.17; Ir -2.91 4.82 -6.49; Ir -5.64 0.11 -6.49; N -6.49 1.40 5.69; Ir 1.17 0.89 -8.64; Ir -0.17 -1.44 -8.65; N 2.11 1.33 8.52; N -2.25 1.06 8.55; N -4.47 2.83 7.17; N 0.25 -2.44 8.60; N 4.83 2.43 7.14; Si -5.19 -1.70 7.12; Ir -1.53 0.93 -8.81; N -0.14 -5.41 7.19; Si 1.28 5.31 7.15; Si 2.88 -0.23 8.55; Si 4.10 -3.80 7.10; Si -1.16 2.45 8.66; Si -5.49 1.38 7.13; N -4.69 5.32 5.71; Si -1.53 -2.33 8.67; Ir -6.98 4.02 -4.27; Ir -8.31 3.21 -2.04; Ir -6.98 5.59 -2.06; Ir 2.55 -1.47 -8.71; Si 4.12 4.05 7.18; Si 1.62 -5.61 7.15; Ir -0.18 3.25 -8.67; Ir -2.89 -1.41 -8.69; Ir 6.60 -2.24 -6.46; Ir 7.94 -3.06 -4.25; Ir 5.27 -4.62 -6.48; Ir 2.51 3.25 -8.63; Ir 6.62 -5.39 -4.29; Ir -1.55 -3.80 -8.63; Ir 1.19 -3.84 -8.69; Ir 3.94 0.88 -8.71; Ir -4.25 0.93 -8.63; N 4.61 -0.08 8.51; Ir -2.90 3.26 -8.66; N -2.20 3.85 8.76; Ir -6.98 2.46 -6.48; N 6.64 -1.51 7.10; Ir -5.63 4.83 -6.48; N -2.20 -3.99 8.74; N 0.24 5.21 8.56; N 4.63 -2.93 8.51; N -4.76 -2.64 8.57; Si 5.33 1.49 8.55; Si -3.94 3.65 8.66; N 4.84 -5.42 7.18; N -2.12 -1.32 9.91; Ir 3.91 -3.83 -8.65; Ir 5.26 -1.40 -8.70; Si -1.10 -5.41 8.68; N 2.46 -1.08 9.96; Si 5.60 -1.49 8.53; Si 1.28 -2.31 9.98; Si -2.87 0.20 9.93; N -0.07 2.43 10.05; Si 1.68 2.13 9.98; Si -1.51 5.46 8.66; Ir -4.29 -3.79 -8.68; Ir -1.53 5.61 -8.66; Si -3.97 -4.24 8.66; Ir -5.62 -1.43 -8.71; Ir 1.15 5.60 -8.82; N 9.14 -5.09 1.47; N -9.23 5.37 0.21; N -9.02 5.01 2.92; N -6.53 1.38 8.51; Ir -5.61 3.27 -8.67; N 2.33 -3.79 9.92; N 2.51 3.74 9.93; Ir 6.58 0.88 -8.70; N -4.64 -0.16 9.91; Ir 1.18 -0.70 -10.87; Ir -1.46 -0.74 -10.93; N -4.59 5.29 8.56; Ir -0.09 1.71 -11.01; Ir 2.55 1.66 -10.76; Ir -0.20 -3.04 -10.80; N 9.11 -4.97 4.28; Si 1.30 5.10 9.93; Ir 7.99 -4.60 -6.46; Ir -4.24 5.59 -8.81; N 4.80 2.28 9.96; N 0.07 -5.40 9.92; Ir -9.71 5.47 -1.98; N -4.50 2.72 10.05; Si 4.15 -3.71 9.98; Si -5.37 -1.81 9.96; Ir 9.29 -5.39 -4.09; Si 1.77 -5.51 9.94; Si -5.62 1.36 9.98; Ir -2.78 1.79 -11.06; Ir 6.62 -3.81 -8.67; Ir -2.87 -3.00 -10.81; Ir 2.57 -3.12 -10.87; Ir -8.37 4.80 -6.48; Ir -1.54 4.05 -10.82; Ir -4.17 -0.56 -10.88; Ir 3.88 -0.66 -11.01; N -8.97 4.93 5.76; Ir 1.04 4.12 -11.08; N 6.55 -1.44 9.95; Ir -1.57 -5.34 -10.79; Ir 3.77 4.08 -10.86; Ir 1.06 -5.39 -10.92; Ir -5.67 1.71 -10.77; Ir 5.25 1.71 -11.02; N 4.76 -5.37 10.05; Ir 5.28 -2.96 -10.77; Ir -4.29 3.97 -10.98; Ir -6.99 5.59 -8.67; Ir -8.37 3.25 -8.70; N 9.13 -5.03 7.15; Ir 6.63 -0.66 -11.02; Ir 3.91 -5.51 -11.07; N -8.87 4.88 8.61; Ir -7.02 4.07 -10.87; Ir 8.01 -2.98 -10.88; Ir 6.56 -5.29 -11.00; Si -9.28 3.92 9.99; Ir -9.74 5.62 -8.67; N 9.04 -5.26 9.90; Ir 9.36 -5.25 -10.93"}, "notes_on_the_results": {"doubts": ["In RPBE, at the interface, there's no value. Another form or spin state lies over 0.05 eV below r²SCAN's lowest there, in that method."]}, "run_times": ["relaxations with the learned potential PET-MAD, which propose the guest's sites, 3 runs (108 to 293 atoms): 101 to 536 s each on 16 vCPUs (Intel Xeon, Intel Xeon Platinum 8488C).", "r²SCAN relaxation, 3 runs (108 to 109 atoms): 135 to 451 s each on 8 vCPUs (AMD EPYC).", "r²SCAN single point, with a search for lower electronic states, in the DFT code, 2 runs (108 atoms): 302 to 491 s each on 16 vCPUs (AMD EPYC).", "PBEsol stresses of the perfect crystal, for its lattice, in the DFT code (1 atoms): 5 s on 16 vCPUs (AMD EPYC).", "PBEsol single point, with a search for lower electronic states, in the DFT code (108 atoms): 104 s on 16 vCPUs (AMD EPYC).", "PBEsol single point, with a search for lower electronic states, in the DFT code, 3 runs (108 to 293 atoms): 21 to 77 s each on one H200.", "RPBE stresses of the perfect crystal, for its lattice, in the DFT code (1 atoms): 5 s on 16 vCPUs (AMD EPYC).", "RPBE single point, with a search for lower electronic states, in the DFT code (108 atoms): 145 s on 16 vCPUs (Intel Xeon).", "RPBE single point, with a search for lower electronic states, in the DFT code, 3 runs (108 to 293 atoms): 22 to 73 s each on one H200.", "r²SCAN relaxation, 3 runs (293 atoms): 17 to 26 s each on one H200.", "r²SCAN relaxation, 12 runs (293 to 294 atoms): 357 to 558 s each on 16 vCPUs (AMD EPYC, Intel Xeon).", "r²SCAN single point, with a search for lower electronic states, in the DFT code, 10 runs (293 atoms): 98 to 166 s each on one H200.", "r²SCAN relaxation, 13 runs (293 to 294 atoms): 21 to 74 s each on one H100.", "r²SCAN single point, with a search for lower electronic states, in the DFT code, 6 runs (293 to 294 atoms): 99 to 297 s each on one H100.", "PBEsol single point, with a search for lower electronic states, in the DFT code, 5 runs (293 to 294 atoms): 48 to 95 s each on one H100.", "RPBE single point, with a search for lower electronic states, in the DFT code, 5 runs (293 to 294 atoms): 50 to 115 s each on one H100.", "r²SCAN relaxation, 3 runs (292 atoms): 361 to 502 s each on 32 vCPUs (Intel Xeon 6975P-C)."]}